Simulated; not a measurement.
{"step": "H2* + Cl* → HCl* + H*", "face": "ZrSi₂(021)", "about": "Part of a network of reactions for the thermal atomic layer deposition of ZrSi2 on itself. The slab was cut from the crystal at rev-vdW-DF2's lattice (a = 3.698, b = 14.789, c = 3.674 Å), and is 8.9 Å thick, with its lowest 56% of atoms held and Si outermost. In rev-vdW-DF2 it had the lowest surface energy, by only 2.8%, of 36 endings of 9 low-index faces that aren't polar, each in its smallest cell, at chemical potentials midway between those of the film's equilibria with its two neighbouring solids. In rev-vdW-DF2's tests of this slab with Cl, CO and an adatom, a finer k-mesh than the energies' moved an energy of adsorption by up to 0.02 eV (1.3%), a wider cell (where the site was the same) by 0.03 eV (2.3%), and more held layers by 0.10 eV (7.1%), where the percentages are of those energies' mean size. By rev-vdW-DF2's static energies this ending would take up more Si even at the film's Si-poor limit, so a lone fragment here binds to a face that would probably be partly covered.", "method": "Plane-wave PAW DFT in our DFT code. rev-vdW-DF2 made the structures and vibrations, from starts that learned potentials proposed, and r²SCAN+rVV10, optB88-vdW and RPBE are single points on those structures. optB88-vdW is close kin to rev-vdW-DF2, so their agreement shows little, and RPBE has no dispersion, so it binds large fragments too weakly. A star marks what is adsorbed. Each fragment is alone in its cell on a clean face, where a film that grows is crowded and rough. Energies are electronic, with no zero-point energy unless they say so. The slab is Zr18Si36, with its lowest 30 atoms held, in a cell of 0.92 nm² by 25 Å, with a dipole correction. Its k-mesh is 2×2 shifted for structures and 3×3 for energies, which are extrapolated from a Gaussian smearing of 0.2 eV. Each energy had a search for lower electronic states. rev-vdW-DF2's also tested for a magnet, and the other methods have spin only where it found one. Wavenumbers are with the slab held still, so by the reduced mass the stretch of a bond to one of its atoms is too low, by up to about half where that atom is much the lighter. Reactants and products are each at their lowest found, and apart, from runs that aren't among those timed here. For a metal complex that any cycle doses, a whole silane, H2, O2, O3 and N2O, that is only among the forms in which it lands from the gas. Atoms count as bonded within 1.22 times the sum of their covalent radii plus 0.1 Å, and hollows of different stacking aren't told apart.", "search": "The learned potential PET-MAD began 18 scans and 40 guesses with the bonds half made, and refined the lowest, which it also tried at 24 other places. Another learned potential climbed from 32 copies of the lowest tops. DFT tried 3 of the lowest paths, and a lower one may exist. Moves between sites and conformers are taken to be faster than the step. One calculator jumped between all these structures, which is the likely cause of any warning on its trajectory's energy.", "known_errors": ["Against 15 barriers of small molecules on Ru, Rh, Ir and NiAl, derived from measurements (three are those of functionals that match molecular beams, one of them RPBE), the mean absolute error was 0.41 eV (46% of the mean size) in rev-vdW-DF2, 0.50 (55%) in r²SCAN+rVV10, 0.35 (39%) in optB88-vdW and 0.16 (18%) in RPBE. On average rev-vdW-DF2 put the 7 from the gas 0.56 eV (77%) too low, the 5 splittings on the surface 0.29 eV (31%) too low and the 3 recombinations 0.28 eV (22%) too high. In rev-vdW-DF2, 29 differences between them of over 0.2 eV (0.87 on average) were 58% off, and 86% had the right sign. So rev-vdW-DF2 missed our pass mark (0.2 eV and 25%, with differences under 50% off and 85% right in sign). RPBE met it. Trends between faces are barely tested. No measured case had a halogen, a precursor or a large ligand, or was on Mo or a silicide.", "A random 162 steps were searched again on PET-MAD alone, about three times as hard and from another seed. In rev-vdW-DF2 its top was over 0.1 eV lower (about 14% of a typical barrier) in 24, and that much higher in 11. Only 10 of the lower ones were converged saddles that lead to the products, and those were at most 0.5 eV lower.", "As a test of the program alone, VASP made r²SCAN+rVV10 single points on the same structures for 1099 steps of smaller fragments without spin. Its barriers differed from our DFT code's by a mean 0.004 eV (0.6% of their mean size), and by at most 0.03."], "outcome": "The top is a saddle that was converged on DFT's forces, with a negative curvature along its mode. DFT relaxations from its two sides gave the structures before and after it. Those could stop at 0.05 eV/Å, so either may be a shelf and no true minimum.", "top_above_the_reactants_eV": {"rev-vdW-DF2": 1.34, "r²SCAN+rVV10": 1.4, "optB88-vdW": 1.33, "RPBE": 1.27, "range": "0.13 eV, 10% of their mean size (0.07 eV without RPBE)"}, "reaction_energy_eV": {"rev-vdW-DF2": 1.03, "r²SCAN+rVV10": 1.04, "optB88-vdW": 1.02, "RPBE": 0.92, "range": "0.12 eV, 12% of their mean size (0.02 eV without RPBE)", "signs": "agree"}, "rates": {"about": "By transition-state theory, at kT/h over the highest in free energy of the top and the two sides, with no tunnelling, diffusion or count of equivalent paths. Where two fragments meet, a constant is per site, and is to be multiplied by both coverages. The adsorbate's atoms vibrate harmonically on a rigid slab, with imaginary modes and those under 50 cm⁻¹ raised to that, which understates the entropy of what is loosely bound.", "°C": [200, 300, 400], "forward": {"rev-vdW-DF2_zero_point_change_to_the_top_eV": -0.07, "rev-vdW-DF2_prefactor_over_the_top_at_300_°C_per_s": "1.3e+13", "log10_rate_constant_per_s": {"rev-vdW-DF2": [-0.4, 2.0, 3.7], "r²SCAN+rVV10": [-1.1, 1.4, 3.2], "optB88-vdW": [-0.3, 2.1, 3.8], "RPBE": [0.3, 2.6, 4.2], "range": [1.4, 1.2, 1.0], "range_without_RPBE": [0.8, 0.7, 0.6]}}, "backward": {"rev-vdW-DF2_zero_point_change_to_the_top_eV": -0.05, "rev-vdW-DF2_prefactor_over_the_top_at_300_°C_per_s": "2.9e+12", "log10_rate_constant_per_s": {"rev-vdW-DF2": [9.6, 10.2, 10.5], "r²SCAN+rVV10": [9.1, 9.7, 10.2], "optB88-vdW": [9.7, 10.2, 10.6], "RPBE": [9.1, 9.7, 10.2], "range": [0.6, 0.5, 0.4], "range_without_RPBE": [0.6, 0.5, 0.4]}}}, "in_rev-vdW-DF2": {"apart": {"H2*": "H to 1 Zr (×2)", "Cl*": "Cl to 1 Si and 1 Zr", "HCl*": "Cl to 1 Zr", "H*": "H to 1 Si and 1 Zr"}, "along_the_path": {"before": {"eV_against_the_top_on_the_structures_mesh": -1.23, "parting_H1–H2_Å": 0.75, "forming_H1–Cl3_Å": 3.37, "bonded": "Cl to 1 Si and 1 Zr"}, "top": {"eV_against_the_top_on_the_structures_mesh": 0.0, "parting_H1–H2_Å": 0.87, "forming_H1–Cl3_Å": 1.77, "bonded": "H to 1 Si; Cl to 1 Zr"}, "after": {"eV_against_the_top_on_the_structures_mesh": -0.1, "parting_H1–H2_Å": 1.31, "forming_H1–Cl3_Å": 1.36, "bonded": "H to 1 Si; Cl to 1 Zr"}}, "at_the_top": {"bonds_to_the_slab_Å": {"H2–Si(s)": [1.76], "Cl3–Zr(s)": [2.59]}, "own_bonds_Å": {"H1–H2": 0.87}, "bader_charge_e": -0.69, "bader_charges_e": {"H1": 0.23, "H2": -0.32, "Cl3": -0.59}, "work_function_eV": {"clean": 4.95, "with_it": 5.06}, "d_band_centre_of_the_bonded_atoms_when_clean_eV": 1.3, "largest_move_of_a_slab_atom_Å": 0.34, "wavenumbers_cm-1": "231i 56 135 185 264 634 758 1201 2449", "structure_Å": "H1 0.00 0.00 1.32; H2 0.69 -0.47 1.06; Cl3 -1.44 0.97 1.63; Si(s) 0.55 -0.37 -0.69; Zr(s) -1.79 1.20 -0.92"}}, "run_times": ["a search for a fragment's poses with the learned potential PET-MAD (56 atoms): 111 s on 16 vCPUs (AMD EPYC).", "a search for a step's saddles with the learned potential PET-MAD (57 atoms): 937 s on 16 vCPUs (Intel Xeon).", "rev-vdW-DF2 search for a saddle and its ends in our DFT code, with the learned potential PET-MAD choosing the steps (57 atoms): 305 s on 16 vCPUs (AMD EPYC).", "rev-vdW-DF2 relaxation of a slab in our DFT code (54 atoms): 18 s on 16 vCPUs (AMD EPYC).", "rev-vdW-DF2 single point on a slab in our DFT code, with a search for lower electronic states, 3 runs (54 to 57 atoms): 11 to 111 s each on 16 vCPUs (AMD EPYC).", "r²SCAN+rVV10 single point on a slab in our DFT code, with a search for lower electronic states, 2 runs (54 to 57 atoms): 76 to 105 s each on 16 vCPUs (Intel Xeon).", "optB88-vdW single point on a slab in our DFT code, with a search for lower electronic states, 2 runs (54 to 57 atoms): 24 to 50 s each on 16 vCPUs (AMD EPYC, Intel Xeon).", "RPBE single point on a slab in our DFT code, with a search for lower electronic states, 2 runs (54 to 57 atoms): 16 to 19 s each on 16 vCPUs (AMD EPYC, Intel Xeon).", "searches for saddles and their ends with a learned potential, and not DFT (57 atoms): 19 s on one shared H100.", "rev-vdW-DF2 force constants of an adsorbate by finite differences in our DFT code (57 atoms): 275 s on 16 vCPUs (AMD EPYC)."]}